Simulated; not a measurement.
{"formula": "FeAsO4", "space_group": "Pmn2_1", "property": "band gap", "method": {"name": "HSE06, without phonons or spin–orbit coupling", "program": "dft", "known_error": "In our tests on 44 magnetic insulators of 3d metals, HSE06 missed the measured gap, mostly an edge of absorption, by 0.7 eV on average, and was usually too wide."}, "notes": ["Whether the gap is direct is judged in the zone of the magnetic cell, which is twice as large as the crystal's primitive cell and folds its bands.", "Excitations within a partly filled d shell can absorb light far below this gap.", "The remaining notes are on the crystal's structure and ground state.", "r²SCAN+U can choose the wrong magnetic order, or give one to a crystal that really has none."], "caution": "The crystal's structure or ground state is in some doubt; see the notes after the results.", "values": {"band_gap_eV": 3.69, "gap_type": "direct", "least_direct_gap_eV": 3.69, "sizes_of_the_largest_moments_within_atomic_spheres_μB": {"Fe": 4.04}}, "measured": ["Measured on FeAsO4 (P21/c): ordered moment 4.01 μB (for Fe, 4.2 K, time-of-flight neutron powder diffraction)."], "structure": {"cell": {"a": 5.799, "b": 4.896, "c": 4.697}, "sites": [["Fe", "2a", 0, 0.0486, 0], ["As", "2a", 0, 0.6416, 0.434], ["O", "2a", 0, 0.3301, 0.2977], ["O", "2a", 0, 0.6891, 0.7845], ["O", "4b", 0.2222, 0.8299, 0.2867]], "relaxed_in": "r²SCAN+U (U = 2.5 eV on Fe)", "starting_structure": "a calculated one from the Alexandria database"}, "ground_state": {"method": "r²SCAN+U", "program": "dft", "energy_above_hull_meV_per_atom": 51, "band_gap_eV": 2.56, "magnetic_order": "antiferromagnetic"}, "notes_on_the_results": {"notes": ["The remaining notes are on the crystal's structure and ground state.", "The crystal lies 51 meV per atom above another structure of this formula, one from our own calculations in space group Pbcn.", "Another structure of this formula, a measured one (COD 1544550) in space group P2_1/c, lies 49 meV per atom below the crystal."]}, "run_times": {"this_property": ["HSE06 single point with band energies (24 atoms, 32 k-points, bands at 2 k-points, spin-polarised): 1.7 min on 16 vCPUs (Intel Xeon)."]}}